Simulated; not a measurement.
{"material": "A free film of monoclinic (P2₁/c) HfO2 with (111) faces, 5 layers of cations thick, at its crystal's own lattice, with 1 × (NH3 taken up) on each face of the cell", "series": ["A free film of monoclinic (P2₁/c) HfO2 with (111) faces, 5 layers of cations thick, at its crystal's own lattice, with both faces ended alike. What changes is the ending.", "A free film of HfO2 with faces that come from the fluorite cube's {111}, 5 layers of cations thick, at its crystal's own lattice, with 1 × (NH3 taken up) on each face of the cell. What changes is the phase and its face.", "A free film of a compound in the phase monoclinic (P2₁/c) with (111) faces, 5 layers of cations thick, at its crystal's own lattice, with 1 × (NH3 taken up) on each face of the cell. What changes is the compound.", "A free film of monoclinic (P2₁/c) HfO2 with (111) faces, 5 layers of cations thick, at its crystal's own lattice, with n × (NH3 taken up) on each face of the cell. What changes is the number n."], "method": "Plane-wave PAW DFT in VASP 6.6.1, with static nuclei and a 600 eV cutoff, on a neutral periodic film of Hf20O40H6N2 with 14 Å of vacuum and a dipole correction. It was cut from the crystal's r²SCAN+rVV10 structure (indexed on a cell of 5.087, 5.183 and 5.249 Å at 90.0°, 99.3° and 90.0°), with a face of 7.262 × 7.377 Å at 114.9°. Energies are on a 1×2 k-mesh that is shifted off Γ. Levels are on a 2×2 one with Γ, which can miss a band's edge, and so are HSE06's energies, as differences from r²SCAN+rVV10's. One-shot HSE06 is HSE06's energy and levels on r²SCAN+rVV10's orbitals, without self-consistency. There is no vibrational energy, substrate or electrode. The learned potential PET-MAD, with an electrostatic term of ours, relaxed 494 arrangements of a face on 1 cut of the crystal, with the inside held, and then 32 whole films. With its steps, r²SCAN+rVV10 relaxed 2 structures, and this is the lowest that keeps the phase. The others ended +0.20 eV from it. No larger cell was searched, and no other phase unless the film fell into it. Every atom was free, with no symmetry. The other functionals' values are single points on that structure and on its crystal's. By our own marks, a film keeps its phase if at most a twentieth of its middle layers' bonds break, as few are new, and as vectors they lie within 0.42 Å of the crystal's on average. A bond that moves by over 1.2 Å counts as broken.", "known_errors": ["r²SCAN+rVV10's adsorption energies of water, with no vibrations, against 10 heats measured on oxides' powders: 39% off on average (our mark is 25%), and 10 are too large in size; the changes between them are 59% off (mark 50%), and 26 of 33 go the right way. This missed our marks.", "r²SCAN+rVV10's adsorption energies of water and ammonia, with no vibrations, against 6 from thermal desorption off single faces of TiO2 and MgO: 24% off on average (our mark is 25%), and 5 are too large in size; the changes between them are 40% off (mark 50%), and 6 of 6 go the right way. This met our marks.", "r²SCAN+rVV10's surface energies with water, against 7 measured on powders: 62% off on average (our mark is 25%), and 0 are too large in size; the changes between them are 92% off (mark 50%), and 13 of 17 go the right way. This missed our marks.", "The crystals' ionisation energies in HSE06, one-shot or self-consistent, against 9 from photoemission on oxides and GaN: 7% off on average (our mark is 10%), and 3 are too large in size; the changes between them are 71% off (mark 50%), and 24 of 27 go the right way. This missed our marks.", "A search with twice the effort, from another seed, found a lower form, by over 0.02 J/m², in 3 of 34 films with an ending or moved ions that keep their phase. The largest gain was 0.09 J/m², or 8% of their mean surface energy.", "The records give the forms so found, but a film with no such start may have missed as much.", "With hydrogen on the faces, the levels depend on which of several nearly tied arrangements is lowest. In 33 of our first 94 watered films with several forms, those within 0.1 eV of each other differed by over 0.5 eV in the vacuum's step, and by up to 1.9 eV, or 30% of an ionisation energy.", "In PBEsol, Quantum ESPRESSO's energies for each area differ from VASP's by 1.1% on average, in 82 of our bare films.", "On average over the 348 of our bare HfO2 films that had both, one-shot HSE06 differs from self-consistent HSE06 by 0.3% in the energy for each area, +0.05 eV (+0.6%) in the ionisation energy and +0.13 eV (+2.5%) in the gap.", "Another code, our DFT code, with its own PAW files, puts the polar, antipolar and tetragonal crystals' r²SCAN+rVV10 energies over the monoclinic's within 2.1 meV per cation of VASP's, and within 3.5%."], "thickness_at_the_crystal's_density_nm": 1.41, "r²SCAN+rVV10_phase": "Of the 56 bonds that its middle has as cut, it has broken 0, and it has made 0 new. As vectors they lie 0.05 Å from the crystal's. The coordination there is 6.8. So it keeps its phase.", "energies": {"about": "The film's energy over that of its crystal and the gases, for the area of its two faces, so it's their mean. The cell takes up 2 NH3, as free molecules at 0 K.", "surface_energy_J_per_m2": {"r²SCAN+rVV10": 1.173, "r²SCAN": 0.985, "PBEsol": 0.895, "LDA": 1.016, "one-shot HSE06": 0.904, "spread_as_percent_of_the_main_value": 24}, "the_compound's_usual_phase": "monoclinic (P2₁/c)", "the_film's_energy_over_that_phase's_crystal_and_the_gases_meV_per_cation": {"r²SCAN+rVV10": 355.9, "r²SCAN": 298.7, "PBEsol": 271.6, "LDA": 308.2, "one-shot HSE06": 274.1}, "coverage": "2.06 × (NH3 taken up) per nm²", "energy_of_the_change_from_the_bare_film_eV": {"for": "each (NH3 taken up)", "r²SCAN+rVV10": -1.688, "r²SCAN": -1.523, "PBEsol": -1.534, "LDA": -1.904, "one-shot HSE06": -1.356, "methods_agree_on_the_sign": "yes"}}, "r²SCAN+rVV10_stress": {"about": "The film's stress beyond its crystal's, as the mean of its two faces. It's positive where a face would shrink, and x is along the cell's first axis.", "surface_stress_N_per_m": {"xx": 4.6, "yy": 1.75, "xy": -1.17}}, "levels_eV": {"the_top's_vacuum_over_the_bottom's": {"r²SCAN+rVV10": 0.0, "r²SCAN": 0.0, "PBEsol": 0.0, "LDA": 0.0}, "about_the_edges": "Against the vacuum beside each face. The film's own edges are its last filled and first empty levels, wherever in the film they lie. The crystal's edges are those of the bulk, placed by the mean potential at the middle layers' cations, so they leave out surface states and confinement.", "the_film's_own_edges": {"r²SCAN+rVV10": {"top": {"ionisation_energy": 6.05, "electron_affinity": 1.4}, "bottom": {"ionisation_energy": 6.05, "electron_affinity": 1.4}, "gap": 4.65}, "one-shot HSE06": {"top": {"ionisation_energy": 6.8, "electron_affinity": 0.94}, "bottom": {"ionisation_energy": 6.8, "electron_affinity": 0.94}, "gap": 5.86}}, "the_crystal's_edges": {"r²SCAN+rVV10": {"top": {"ionisation_energy": 6.14, "electron_affinity": 1.58}, "bottom": {"ionisation_energy": 6.14, "electron_affinity": 1.58}, "gap": 4.56}, "one-shot HSE06": {"top": {"ionisation_energy": 6.87, "electron_affinity": 1.12}, "bottom": {"ionisation_energy": 6.87, "electron_affinity": 1.12}, "gap": 5.75}}, "change_in_the_crystal's_ionisation_energy_from_the_bare_film_as_the_faces'_mean": {"r²SCAN+rVV10": -1.22, "one-shot HSE06": -1.23, "methods_agree_on_the_sign": "yes"}}, "r²SCAN+rVV10_structure": {"about": "Coordinations are Hoppe's effective ones, with their weighted bond lengths. An anion's charge is Bader's, with its hydrogens'. A face's anions are those down to 1.2 Å under its outer layer of cations.", "space_group_within_0.05_A": "P-1", "its_cut_leaves_two_like_faces": true, "the_crystal": {"coordination": 6.8, "bond_A": 2.125, "bader_charge_e": 2.65, "anions": ["4 O on 3 cations at 2.08 Å, -1.30 e", "4 O on 4 cations at 2.19 Å, -1.35 e"]}, "layers_of_cations_from_the_top": {"coordination": [5.9, 6.7, 6.8, 6.7, 5.9], "bond_A": [2.116, 2.121, 2.123, 2.121, 2.116], "bader_charge_e": [2.62, 2.65, 2.65, 2.65, 2.62]}, "spacings_between_them_A": [2.809, 2.818, 2.818, 2.809], "their_changes_from_the_crystal's_percent": [0.0, 0.3, 0.3, 0.0], "each_face's_anions_and_any_foreign_ones_inside": {"top": ["1 NH3 on 1 cation at 2.30 Å, +0.08 e", "2 O on 2 cations at 2.02 Å, -1.29 e", "4 O on 3 cations at 2.14 Å, -1.33 e", "2 O on 4 cations at 2.20 Å, -1.34 e"], "bottom": ["1 NH3 on 1 cation at 2.30 Å, +0.08 e", "2 O on 2 cations at 2.02 Å, -1.29 e", "4 O on 3 cations at 2.14 Å, -1.33 e", "2 O on 4 cations at 2.20 Å, -1.34 e"]}, "cell_A": [[7.262, 0.0, 0.0], [-3.105, 6.691, 0.0], [0.0, 0.0, 30.5]], "fractional_positions": {"H": "0.7865 0.4143 0.7703; 0.7168 0.5992 0.7649; 0.5652 0.3731 0.7458; 0.9967 0.7819 0.2543; 0.8452 0.5556 0.2353; 0.7754 0.7405 0.2297", "N": "0.7158 0.4750 0.7503; 0.8461 0.6799 0.2497", "O": "0.3317 0.2475 0.7208; 0.9846 0.3423 0.7124; 0.5325 0.9775 0.7108; 0.9575 0.8553 0.7038; 0.1813 0.6744 0.6698; 0.5782 0.5418 0.6660; 0.1194 0.1630 0.6505; 0.7622 0.2720 0.6468; 0.7045 0.9131 0.6297; 0.3504 0.0094 0.6229; 0.8992 0.6556 0.6166; 0.2979 0.4990 0.6094; 0.5367 0.3362 0.5754; 0.9375 0.1793 0.5684; 0.4844 0.8249 0.5625; 0.1411 0.9279 0.5535; 0.0542 0.5621 0.5391; 0.7142 0.6710 0.5313; 0.2616 0.3210 0.5220; 0.6597 0.1612 0.5168; 0.9022 0.9941 0.4832; 0.3003 0.8343 0.4780; 0.8476 0.4843 0.4687; 0.5077 0.5932 0.4609; 0.4208 0.2274 0.4466; 0.0774 0.3303 0.4375; 0.6243 0.9759 0.4316; 0.0251 0.8191 0.4247; 0.2639 0.6562 0.3906; 0.6626 0.4997 0.3835; 0.2115 0.1458 0.3772; 0.8572 0.2422 0.3704; 0.7996 0.8833 0.3532; 0.4425 0.9922 0.3496; 0.9836 0.6134 0.3340; 0.3805 0.4809 0.3303; 0.6042 0.2999 0.2962; 0.0293 0.1779 0.2893; 0.5772 0.8129 0.2876; 0.2302 0.9078 0.2792", "Hf": "0.2709 0.9934 0.6889; 0.8100 0.0550 0.6872; 0.8610 0.5392 0.6818; 0.2681 0.4306 0.6801; 0.6214 0.6459 0.5995; 0.1845 0.7162 0.5952; 0.6528 0.1207 0.5898; 0.2137 0.1885 0.5852; 0.9826 0.3057 0.5043; 0.5499 0.3812 0.5027; 0.0120 0.7741 0.4974; 0.5792 0.8496 0.4958; 0.3482 0.9667 0.4149; 0.9090 0.0345 0.4103; 0.3773 0.4390 0.4049; 0.9403 0.5093 0.4005; 0.2937 0.7247 0.3199; 0.7008 0.6160 0.3182; 0.7517 0.1002 0.3128; 0.2908 0.1618 0.3112"}}, "run_times": ["a crystal's r²SCAN+rVV10 relaxation in VASP, with steps from PET-MAD (12 atoms): 473 s on 16 vCPUs (AMD EPYC).", "a search of the faces with the learned potential PET-MAD, 5 runs (60 to 68 atoms): 140 to 268 s each on 16 vCPUs (AMD EPYC, Intel Xeon).", "a film's r²SCAN+rVV10 relaxation in VASP, with steps from PET-MAD, 3 runs (60 to 68 atoms): 558 to 1,004 s each on 16 vCPUs (AMD EPYC).", "relaxations with the learned potential PET-MAD, 2 runs (60 to 68 atoms): 47 to 54 s each on 8 vCPUs (AMD EPYC).", "a film's single points in VASP, in r²SCAN+rVV10, r²SCAN, PBEsol and the LDA, with Bader's charges by critic2, 2 runs (60 to 68 atoms): 888 to 1,267 s each on 16 vCPUs (AMD EPYC, Intel Xeon).", "a film's one-shot HSE06 single point in VASP, after one in r²SCAN+rVV10 (68 atoms): 812 s on 32 vCPUs (Intel Xeon).", "a crystal's single points in VASP, in r²SCAN+rVV10, r²SCAN, PBEsol and the LDA, with Bader's charges by critic2 (12 atoms): 330 s on 8 vCPUs (AMD EPYC).", "a crystal's one-shot HSE06 single point in VASP, after one in r²SCAN+rVV10, 2 runs (12 atoms): 135 to 345 s each on 8 vCPUs (AMD EPYC).", "a crystal's single points in VASP, in r²SCAN+rVV10, r²SCAN, PBEsol and the LDA, with Bader's charges by critic2 (12 atoms): 176 s on 16 vCPUs (AMD EPYC).", "a film's one-shot HSE06 single point in VASP, after one in r²SCAN+rVV10 (60 atoms): 1,817 s on 16 vCPUs (AMD EPYC).", "a molecule's r²SCAN+rVV10 relaxation in VASP, and its single points in the other functionals (4 atoms): 344 s on 16 vCPUs (Intel Xeon)."]}